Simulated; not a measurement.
{"material": "amorphous MgSiO₃ on monolayer WSe₂", "family": "amorphous insulators on monolayer channels", "design": {"channel": "WSe2", "host": "Mg", "guest": "Si", "share": 0.5, "nitrogen": 0}, "what": "one periodic stack of amorphous MgSiO₃ and monolayer WSe₂, with two interfaces", "formula": "Mg29W12H8O91Se24Si29", "method": "A stack is periodic, with one perfect trigonal prismatic sheet of 12 formula units between the two faces of a film of the insulator. The film was melted and quenched alone by the learned potential PET-MAD, with every mass set to 25 u, and four hydrogens on each face, which extra anions balance (two H₂O in an oxide). Restraints kept it within 21 Å, the anions apart, and each hydrogen on an anion near its face. That potential, with D3's dispersion, laid the sheet on the film and set the stack's height. Then r²SCAN+rVV10 relaxed its atoms for up to about eight steps at Γ, and r²SCAN at one other k-point lined up the sheet and the film's middle by the potentials at their atoms. The insulator's edges are medians over 6 cells of the glass alone, which PET-MAD quenched and r²SCAN relaxed. They are from PBE0 with 1/ε∞ of exact exchange, in one snapshot of PET-MAD's zero-point and 300 K vibrations. The sheet is cut from the 2H crystal, as r²SCAN+rVV10 relaxes that. Its edges are the free sheet's in HSE06, each moved as spin–orbit coupling moves r²SCAN's. The code is our DFT code, but for the crystal, the spin–orbit shifts and the glass's ε∞, which are VASP's.", "check_against_measurements": {"summary": "This method failed its check, against 20 barriers for holes by photoemission on MoS₂ and WS₂ of one or more layers. A change of insulator was 1.31 eV off (root mean square), where 0.5 was allowed and predicting no change gives 1.28. The values were 1.0 eV off, and the worst, one each of TiO₂ and ZnO, 2.5 eV. Three changes of channel on silica were 0.95 eV off, against 0.57. Six conduction edges by internal photoemission were from 0.4 eV too low to 1.4 eV too high. These figures are from before hydrogen was tethered to the anions in the melt. The channel's gap, which the barrier for electrons subtracts, is unchecked, as are the density, the permittivity and the bonds.", "properties": {}}, "caveats": ["The barriers rest on the dipoles of the film's faces, which the potential and the assumed amount of hydrogen set, and the standard errors leave that out. The potential feels no long-range field, and nothing keeps a film unpolarised. So a stack's barriers are for the film's middle, between faces whose own can differ by 2 eV. An insulator that is grown on a sheet may meet it quite differently, and its screening of the sheet's gap isn't included.", "A stack has a gap if r²SCAN gives it over 0.3 eV at its one k-point. The others are averaged in, and the mean is unsound if they are the majority.", "By our own rule, a cell is partly crystallised if its cations' strongest Bragg peak is over half a perfect crystal's. Glassy ones have 0.15 to 0.4 of it, and some lie between.", "The hybrid's gaps of these glasses can miss those of real films by about 2 eV either way. Silica's is 9.9 eV against a measured 8.9 (Afanas'ev and Stesmans, 2000).", "The quick quench leaves defects in some films, such as molecules of water, or silicon with under four anions."], "against_photoemission": "This very pair wasn't compared. In the check's SiO₂ on multilayer WSe₂, the insulator's conduction edge over the channel's valence edge is 0.41 eV below one group's measured value. This design may miss by another amount.", "this_stack": {"electron_barrier_ev": 1.868, "hole_barrier_ev": 4.23, "r2scan_gap_at_one_k_point_ev": 2.283}, "mean_of_all_stacks": {"electron_barrier_ev": 2.316, "hole_barrier_ev": 3.781, "percent_with_a_gap": 100.0}, "partly_crystallised": false, "strongest_bragg_peak_of_the_cations": 0.255, "closest_pair_across_without_hydrogen": {"atoms": "Se–O", "angstrom": 2.97}, "hydrogens_on_no_anion": 0, "oxygens_with_two_or_more_hydrogens": 0, "silicons_with_under_four_anions": 0, "quench_ps": 15.3, "structure_from_learned_potential": {"lattice_angstrom": [[11.424, 0.0, 0.0], [-5.712, 9.894, 0.0], [0.0, 0.0, 26.028]], "sites_fractional": [["W", 0.183, 0.6645, 0.0598], ["Se", 0.8506, 0.3316, 0.9954], ["Se", 0.8495, 0.3312, 0.1232], ["W", 0.3489, 0.9971, 0.0597], ["Se", 0.0167, 0.6641, 0.9953], ["Se", 0.0162, 0.664, 0.1235], ["W", 0.183, 0.1639, 0.0599], ["Se", 0.8496, 0.8304, 0.9958], ["Se", 0.8512, 0.8295, 0.1229], ["W", 0.3502, 0.4987, 0.0601], ["Se", 0.0166, 0.1642, 0.996], ["Se", 0.0167, 0.1651, 0.1238], ["W", 0.516, 0.8304, 0.06], ["Se", 0.1839, 0.4984, 0.9959], ["Se", 0.183, 0.498, 0.1237], ["W", 0.5171, 0.332, 0.06], ["Se", 0.1834, 0.9979, 0.9955], ["Se", 0.1831, 0.9974, 0.1236], ["W", 0.6828, 0.6636, 0.0598], ["Se", 0.3502, 0.3318, 0.9968], ["Se", 0.3498, 0.3312, 0.1238], ["W", 0.8509, 0.9974, 0.06], ["Se", 0.5168, 0.6646, 0.996], ["Se", 0.5172, 0.665, 0.1241], ["W", 0.6837, 0.1653, 0.0592], ["Se", 0.3498, 0.8305, 0.9961], ["Se", 0.3495, 0.8313, 0.1238], ["W", 0.8499, 0.4981, 0.0593], ["Se", 0.516, 0.1648, 0.9961], ["Se", 0.5167, 0.1643, 0.1232], ["W", 0.0174, 0.8309, 0.0593], ["Se", 0.6829, 0.4979, 0.9959], ["Se", 0.6838, 0.4976, 0.1237], ["W", 0.017, 0.3318, 0.0598], ["Se", 0.685, 0.9968, 0.9969], ["Se", 0.6825, 0.9994, 0.1227], ["O", 0.798, 0.8642, 0.5166], ["O", 0.9509, 0.1226, 0.5305], ["Mg", 0.2692, 0.8875, 0.7956], ["O", 0.5092, 0.1461, 0.5353], ["O", 0.5607, 0.3465, 0.472], ["Mg", 0.4125, 0.6932, 0.4464], ["O", 0.3781, 0.9045, 0.7196], ["Si", 0.4501, 0.2091, 0.5835], ["O", 0.6094, 0.9059, 0.8165], ["Mg", 0.1711, 0.9298, 0.5778], ["O", 0.6408, 0.2191, 0.7241], ["Mg", 0.2776, 0.1435, 0.8303], ["Si", 0.3125, 0.5861, 0.3302], ["O", 0.2293, 0.6977, 0.6484], ["Si", 0.9029, 0.3721, 0.278], ["O", 0.5697, 0.6213, 0.7708], ["O", 0.2095, 0.4443, 0.3616], ["Si", 0.153, 0.6309, 0.5943], ["Si", 0.3375, 0.8557, 0.6592], ["O", 0.3852, 0.1495, 0.3432], ["O", 0.9755, 0.7715, 0.6515], ["O", 0.8376, 0.827, 0.387], ["O", 0.2355, 0.6722, 0.3232], ["O", 0.0255, 0.2427, 0.6266], ["Mg", 0.1282, 0.1772, 0.5759], ["O", 0.1406, 0.9268, 0.5004], ["Mg", 0.1262, 0.9529, 0.6909], ["O", 0.1906, 0.227, 0.7874], ["Mg", 0.4225, 0.8644, 0.3559], ["Mg", 0.6118, 0.8174, 0.6368], ["O", 0.62, 0.4196, 0.8168], ["O", 0.9307, 0.5207, 0.4855], ["O", 0.6033, 0.7281, 0.4497], ["Si", 0.8103, 0.9452, 0.7328], ["O", 0.1364, 0.4973, 0.7597], ["O", 0.8682, 0.0229, 0.3069], ["Si", 0.2878, 0.2483, 0.7382], ["Si", 0.993, 0.4674, 0.7376], ["Mg", 0.1785, 0.3419, 0.8409], ["Si", 0.9147, 0.772, 0.7749], ["O", 0.2, 0.1894, 0.4882], ["Si", 0.4777, 0.5731, 0.7195], ["O", 0.2634, 0.9439, 0.6475], ["Si", 0.199, 0.0604, 0.4674], ["O", 0.3796, 0.1815, 0.758], ["O", 0.4366, 0.6909, 0.3693], ["O", 0.6589, 0.8792, 0.7119], ["O", 0.9017, 0.8215, 0.2709], ["Mg", 0.4845, 0.4838, 0.8287], ["O", 0.1562, 0.0361, 0.4049], ["O", 0.5515, 0.0485, 0.3266], ["Mg", 0.9218, 0.0231, 0.3777], ["O", 0.8039, 0.4756, 0.8873], ["O", 0.5303, 0.6135, 0.662], ["O", 0.653, 0.6185, 0.8696], ["O", 0.7701, 0.5539, 0.3839], ["O", 0.0304, 0.977, 0.6006], ["Si", 0.5196, 0.1904, 0.4744], ["O", 0.0955, 0.4119, 0.4972], ["O", 0.7552, 0.7658, 0.6178], ["Mg", 0.6295, 0.5614, 0.6104], ["O", 0.6419, 0.313, 0.3438], ["Mg", 0.6645, 0.7636, 0.8233], ["O", 0.7948, 0.6665, 0.4676], ["O", 0.6191, 0.1566, 0.4416], ["Si", 0.6347, 0.0178, 0.4394], ["O", 0.5176, 0.1725, 0.632], ["O", 0.9161, 0.9496, 0.6869], ["O", 0.9438, 0.3442, 0.695], ["Si", 0.0488, 0.5012, 0.4612], ["Mg", 0.7513, 0.4729, 0.4597], ["Mg", 0.4459, 0.4248, 0.5194], ["O", 0.5111, 0.1986, 0.255], ["O", 0.0256, 0.2087, 0.4022], ["O", 0.8219, 0.6735, 0.7288], ["O", 0.2151, 0.9655, 0.8534], ["Mg", 0.694, 0.3192, 0.6586], ["O", 0.672, 0.529, 0.2886], ["O", 0.7286, 0.0115, 0.3927], ["Mg", 0.8634, 0.3591, 0.8571], ["O", 0.3351, 0.3105, 0.8702], ["Si", 0.9477, 0.3265, 0.6299], ["O", 0.3626, 0.0974, 0.4468], ["O", 0.3832, 0.6446, 0.7314], ["O", 0.5184, 0.3697, 0.5807], ["Si", 0.0518, 0.3429, 0.3719], ["O", 0.7896, 0.2532, 0.6149], ["Si", 0.7984, 0.0006, 0.5351], ["Mg", 0.1377, 0.7043, 0.3771], ["O", 0.9928, 0.4203, 0.4075], ["O", 0.8799, 0.4874, 0.3074], ["Si", 0.7398, 0.5433, 0.8519], ["O", 0.2743, 0.896, 0.3729], ["O", 0.751, 0.9063, 0.2196], ["O", 0.3581, 0.5266, 0.4839], ["O", 0.6569, 0.7753, 0.3035], ["O", 0.4842, 0.8919, 0.4322], ["O", 0.37, 0.5484, 0.2814], ["O", 0.8768, 0.6776, 0.8248], ["O", 0.6078, 0.6032, 0.5367], ["O", 0.3237, 0.5194, 0.8232], ["Mg", 0.4926, 0.8434, 0.7535], ["O", 0.7619, 0.5124, 0.649], ["Si", 0.2473, 0.4818, 0.5284], ["Si", 0.8823, 0.6271, 0.6823], ["O", 0.4654, 0.0381, 0.8109], ["O", 0.8388, 0.8677, 0.782], ["Mg", 0.025, 0.167, 0.692], ["Mg", 0.6444, 0.7924, 0.3789], ["Mg", 0.0577, 0.2291, 0.4752], ["Mg", 0.0698, 0.7326, 0.4888], ["Si", 0.906, 0.8633, 0.6321], ["Mg", 0.6187, 0.075, 0.5959], ["O", 0.1168, 0.7315, 0.5638], ["O", 0.0274, 0.4797, 0.6068], ["Si", 0.2935, 0.0389, 0.3844], ["Si", 0.585, 0.0253, 0.8401], ["O", 0.0215, 0.4512, 0.2356], ["O", 0.0734, 0.8622, 0.7598], ["O", 0.0171, 0.3263, 0.8735], ["O", 0.0111, 0.7386, 0.4132], ["Si", 0.6918, 0.7161, 0.4947], ["Si", 0.736, 0.471, 0.3275], ["O", 0.5521, 0.9905, 0.9008], ["Mg", 0.4527, 0.1018, 0.7026], ["O", 0.8877, 0.3999, 0.7831], ["Si", 0.7983, 0.8813, 0.2764], ["O", 0.9543, 0.3005, 0.3221], ["O", 0.3045, 0.7413, 0.8029], ["O", 0.879, 0.1042, 0.7442], ["Si", 0.8612, 0.7106, 0.4084], ["O", 0.2594, 0.6106, 0.5589], ["O", 0.2906, 0.1317, 0.577], ["Mg", 0.5501, 0.5922, 0.2783], ["O", 0.26, 0.3718, 0.5609], ["Si", 0.5265, 0.1747, 0.3154], ["Mg", 0.7518, 0.1082, 0.3151], ["Mg", 0.5795, 0.2446, 0.7914], ["O", 0.7023, 0.0276, 0.4951], ["O", 0.9886, 0.5882, 0.7075], ["O", 0.1786, 0.6497, 0.449], ["Mg", 0.7911, 0.2102, 0.7559], ["O", 0.7218, 0.9785, 0.5894], ["Si", 0.2842, 0.6016, 0.7832], ["O", 0.4784, 0.8981, 0.6298], ["O", 0.1905, 0.1539, 0.6927], ["O", 0.7128, 0.1782, 0.8294], ["O", 0.3822, 0.4063, 0.7238], ["O", 0.7694, 0.2408, 0.2598], ["H", 0.1009, 0.5318, 0.2476], ["H", 0.595, 0.217, 0.2384], ["H", 0.8244, 0.9694, 0.1984], ["H", 0.8553, 0.7238, 0.2694], ["H", 0.3574, 0.318, 0.9065], ["H", 0.1274, 0.9099, 0.8683], ["H", 0.5179, 0.0412, 0.9185], ["H", 0.0062, 0.2899, 0.9077]]}, "structure_after_r2scan": {"lattice_angstrom": [[11.424, 0.0, 0.0], [-5.712, 9.894, 0.0], [0.0, 0.0, 26.028]], "sites_fractional": [["W", 0.2054, 0.6855, 0.0602], ["Se", 0.8745, 0.3546, 0.9949], ["Se", 0.8723, 0.3529, 0.1233], ["W", 0.3731, 0.0197, 0.0598], ["Se", 0.04, 0.6863, 0.9952], ["Se", 0.039, 0.6859, 0.1241], ["W", 0.2067, 0.1862, 0.0602], ["Se", 0.8732, 0.8526, 0.9955], ["Se", 0.8745, 0.8526, 0.1237], ["W", 0.3735, 0.521, 0.0601], ["Se", 0.0406, 0.1863, 0.9959], ["Se", 0.0401, 0.187, 0.1243], ["W", 0.5399, 0.853, 0.0597], ["Se", 0.2068, 0.5202, 0.9957], ["Se", 0.2063, 0.5194, 0.1244], ["W", 0.541, 0.3541, 0.0598], ["Se", 0.2069, 0.0202, 0.9956], ["Se", 0.2068, 0.0193, 0.1241], ["W", 0.7062, 0.6863, 0.0599], ["Se", 0.3737, 0.354, 0.9966], ["Se", 0.3741, 0.3538, 0.1241], ["W", 0.8742, 0.0197, 0.0599], ["Se", 0.5401, 0.6869, 0.9955], ["Se", 0.5402, 0.687, 0.1244], ["W", 0.7073, 0.1876, 0.0585], ["Se", 0.3713, 0.8509, 0.9963], ["Se", 0.3731, 0.853, 0.1241], ["W", 0.873, 0.5203, 0.0593], ["Se", 0.5392, 0.1873, 0.9952], ["Se", 0.5413, 0.1868, 0.1233], ["W", 0.0406, 0.8529, 0.0595], ["Se", 0.7065, 0.5209, 0.9955], ["Se", 0.707, 0.52, 0.1242], ["W", 0.0402, 0.3535, 0.0598], ["Se", 0.7086, 0.0191, 0.9957], ["Se", 0.7063, 0.0229, 0.1224], ["O", 0.7964, 0.86, 0.5161], ["O", 0.9503, 0.1178, 0.5317], ["Mg", 0.2627, 0.8802, 0.7962], ["O", 0.5053, 0.1407, 0.5352], ["O", 0.5566, 0.3404, 0.4717], ["Mg", 0.4083, 0.6885, 0.4466], ["O", 0.3718, 0.8984, 0.7192], ["Si", 0.4464, 0.2042, 0.5833], ["O", 0.6039, 0.9009, 0.8171], ["Mg", 0.1664, 0.9257, 0.5775], ["O", 0.6332, 0.2133, 0.7249], ["Mg", 0.2612, 0.1331, 0.8294], ["Si", 0.3075, 0.5787, 0.3305], ["O", 0.2214, 0.6918, 0.6487], ["Si", 0.9022, 0.3675, 0.2779], ["O", 0.5648, 0.6186, 0.771], ["O", 0.2051, 0.4387, 0.3631], ["Si", 0.1461, 0.6258, 0.5943], ["Si", 0.331, 0.8498, 0.6589], ["O", 0.3831, 0.1445, 0.3437], ["O", 0.9697, 0.767, 0.6522], ["O", 0.8336, 0.8216, 0.3861], ["O", 0.2298, 0.6639, 0.3228], ["O", 0.0201, 0.2396, 0.6295], ["Mg", 0.1238, 0.1738, 0.5794], ["O", 0.1351, 0.9237, 0.5004], ["Mg", 0.1211, 0.9481, 0.6906], ["O", 0.1793, 0.2209, 0.7847], ["Mg", 0.4194, 0.859, 0.355], ["Mg", 0.6059, 0.8113, 0.6366], ["O", 0.613, 0.4142, 0.8163], ["O", 0.9274, 0.5169, 0.486], ["O", 0.5999, 0.7241, 0.4496], ["Si", 0.803, 0.9411, 0.7332], ["O", 0.1299, 0.4878, 0.7567], ["O", 0.8624, 0.0159, 0.3059], ["Si", 0.2824, 0.2429, 0.7374], ["Si", 0.9852, 0.4631, 0.7378], ["Mg", 0.17, 0.3356, 0.8401], ["Si", 0.907, 0.7685, 0.7753], ["O", 0.2044, 0.1903, 0.4865], ["Si", 0.4739, 0.5685, 0.7196], ["O", 0.258, 0.939, 0.6469], ["Si", 0.1979, 0.0576, 0.4671], ["O", 0.3695, 0.1725, 0.7587], ["O", 0.4317, 0.6848, 0.3694], ["O", 0.6521, 0.8753, 0.7118], ["O", 0.8909, 0.8149, 0.2655], ["Mg", 0.477, 0.4772, 0.8281], ["O", 0.1542, 0.0308, 0.4048], ["O", 0.5485, 0.0439, 0.326], ["Mg", 0.9154, 0.018, 0.3768], ["O", 0.796, 0.4704, 0.8874], ["O", 0.5263, 0.6075, 0.662], ["O", 0.6436, 0.6107, 0.8701], ["O", 0.7669, 0.5487, 0.3834], ["O", 0.027, 0.9732, 0.6023], ["Si", 0.5167, 0.1847, 0.4743], ["O", 0.0914, 0.4072, 0.4974], ["O", 0.7504, 0.7616, 0.6176], ["Mg", 0.6261, 0.5561, 0.6102], ["O", 0.6401, 0.3077, 0.3439], ["Mg", 0.6576, 0.7584, 0.8251], ["O", 0.7912, 0.6618, 0.4669], ["O", 0.6166, 0.1518, 0.4414], ["Si", 0.6324, 0.0131, 0.4389], ["O", 0.5131, 0.1676, 0.632], ["O", 0.9095, 0.9456, 0.6875], ["O", 0.9267, 0.3412, 0.6944], ["Si", 0.0448, 0.4966, 0.4614], ["Mg", 0.7475, 0.4673, 0.4598], ["Mg", 0.4403, 0.4188, 0.5192], ["O", 0.5061, 0.1951, 0.2552], ["O", 0.0201, 0.2024, 0.403], ["O", 0.8145, 0.6706, 0.7289], ["O", 0.2094, 0.9584, 0.8538], ["Mg", 0.6911, 0.3136, 0.6595], ["O", 0.6699, 0.5226, 0.288], ["O", 0.724, 0.006, 0.3915], ["Mg", 0.8569, 0.3544, 0.8584], ["O", 0.3239, 0.3014, 0.8686], ["Si", 0.9402, 0.3219, 0.6302], ["O", 0.36, 0.0899, 0.4471], ["O", 0.3779, 0.6387, 0.7305], ["O", 0.5138, 0.3648, 0.5804], ["Si", 0.047, 0.337, 0.3727], ["O", 0.7831, 0.247, 0.6134], ["Si", 0.7965, 0.9963, 0.5349], ["Mg", 0.1336, 0.6981, 0.3766], ["O", 0.9873, 0.4143, 0.4081], ["O", 0.8786, 0.4823, 0.3076], ["Si", 0.7316, 0.5375, 0.852], ["O", 0.2715, 0.8897, 0.3728], ["O", 0.7358, 0.9056, 0.2202], ["O", 0.3542, 0.523, 0.485], ["O", 0.6515, 0.7671, 0.3031], ["O", 0.4817, 0.8874, 0.4322], ["O", 0.3648, 0.5396, 0.2821], ["O", 0.8682, 0.6729, 0.8248], ["O", 0.6043, 0.5986, 0.5364], ["O", 0.3157, 0.5112, 0.8214], ["Mg", 0.4862, 0.8386, 0.7542], ["O", 0.7574, 0.5069, 0.6501], ["Si", 0.2422, 0.4778, 0.5291], ["Si", 0.8766, 0.6234, 0.6833], ["O", 0.459, 0.029, 0.8104], ["O", 0.8315, 0.8642, 0.7825], ["Mg", 0.022, 0.1632, 0.6947], ["Mg", 0.6399, 0.7863, 0.3784], ["Mg", 0.0576, 0.2248, 0.476], ["Mg", 0.0647, 0.7287, 0.4887], ["Si", 0.9004, 0.8591, 0.6329], ["Mg", 0.6133, 0.0691, 0.5958], ["O", 0.1107, 0.7269, 0.5637], ["O", 0.0205, 0.4744, 0.6064], ["Si", 0.2907, 0.0326, 0.3843], ["Si", 0.5791, 0.0199, 0.8408], ["O", 0.0229, 0.4469, 0.2365], ["O", 0.0656, 0.8596, 0.76], ["O", 0.0094, 0.319, 0.8732], ["O", 0.0077, 0.7337, 0.4129], ["Si", 0.6889, 0.7117, 0.4944], ["Si", 0.7344, 0.4655, 0.327], ["O", 0.5462, 0.9868, 0.9015], ["Mg", 0.4466, 0.0959, 0.7027], ["O", 0.8833, 0.3962, 0.7843], ["Si", 0.7895, 0.8755, 0.2745], ["O", 0.9508, 0.2946, 0.3226], ["O", 0.295, 0.732, 0.8017], ["O", 0.8718, 0.1004, 0.7446], ["Si", 0.8577, 0.7054, 0.4078], ["O", 0.2539, 0.6066, 0.5593], ["O", 0.2867, 0.1273, 0.5765], ["Mg", 0.545, 0.5832, 0.2784], ["O", 0.2527, 0.3664, 0.5616], ["Si", 0.5238, 0.1703, 0.3152], ["Mg", 0.7477, 0.1029, 0.314], ["Mg", 0.5712, 0.2376, 0.7925], ["O", 0.7041, 0.0255, 0.4938], ["O", 0.9844, 0.5882, 0.7096], ["O", 0.175, 0.6446, 0.4489], ["Mg", 0.7839, 0.2062, 0.757], ["O", 0.7164, 0.9725, 0.5885], ["Si", 0.2762, 0.5933, 0.7815], ["O", 0.4716, 0.8916, 0.6292], ["O", 0.1878, 0.1503, 0.6908], ["O", 0.7055, 0.1733, 0.83], ["O", 0.3805, 0.401, 0.7245], ["O", 0.7687, 0.237, 0.2591], ["H", 0.1003, 0.5292, 0.2488], ["H", 0.5885, 0.2145, 0.2372], ["H", 0.7972, 0.9905, 0.2042], ["H", 0.8461, 0.7172, 0.2659], ["H", 0.3492, 0.3096, 0.9045], ["H", 0.1294, 0.9013, 0.8732], ["H", 0.5039, 0.032, 0.9178], ["H", 0.001, 0.2854, 0.9078]]}, "definitions": "The barrier for holes is the channel's valence edge less the insulator's, and that for electrons is the insulator's conduction edge less the channel's. By our own rule, the glass's valence edge passes over one filled level for every 20 anions, which in oxides usually puts it 0.2 to 0.7 eV under the highest, and with nitrogen can put it further. Its conduction edge passes over up to as many empty levels that are spread over fewer than ten atoms.", "run_times": ["r²SCAN and HSE06 on the channel in our DFT code, 2 runs (3 to 12 atoms): 24 to 45 s each on 16 vCPUs (AMD EPYC, Intel Xeon).", "melt, quench and vibrations of the glass with PET-MAD, 6 runs (120 atoms): 3,242 to 4,259 s each on 4 vCPUs (AMD EPYC).", "r²SCAN relaxation of the glass in our DFT code, 6 runs (120 atoms): 161 to 710 s each on 16 vCPUs (Intel Xeon).", "levels of the glass in our DFT code, once with HSE06 and twice with dielectric-dependent PBE0, 6 runs (120 atoms): 285 to 844 s each on 16 vCPUs (AMD EPYC, Intel Xeon).", "melt and quench of the film with PET-MAD, 16 runs (157 atoms): 1,236 to 3,500 s each on 4 vCPUs (AMD EPYC, Intel Xeon).", "relaxation of the sheet on the film with PET-MAD and D3, 16 runs (193 atoms): 312 to 792 s each on 4 vCPUs (AMD EPYC, Intel Xeon).", "r²SCAN+rVV10 relaxation of the stack in our DFT code, 16 runs (193 atoms): 72 to 167 s each on 16 vCPUs (AMD EPYC, Intel Xeon)."]}